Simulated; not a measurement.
{"formula": "MnGeAsO", "space_group": "P4/nmm", "property": "band gap", "method": {"name": "HSE06, without phonons or spin–orbit coupling", "program": "dft", "known_error": "In our tests HSE06 left no gap in two magnets that are measured to have one of about 1 eV or more."}, "notes": ["The calculation keeps the crystal's symmetry, so it could miss a gap that needs orbitals or charges to order, or atoms to pair.", "The remaining notes are on the crystal's structure and ground state.", "r²SCAN+rVV10 can give a metal moments that are too large, or that the real one lacks, and can choose the wrong order."], "caution": "The crystal's structure or ground state is in some doubt; see the notes after the results.", "values": {"band_gap_eV": 0.0}, "structure": {"origin_choice": 2, "cell": {"a": 3.622, "c": 10.066}, "sites": [["Mn", "2a", 0.75, 0.25, 0], ["Ge", "2c", 0.25, 0.25, 0.3981], ["As", "2c", 0.25, 0.25, 0.8354], ["O", "2b", 0.75, 0.25, 0.5]], "relaxed_in": "r²SCAN+rVV10", "starting_structure": "a calculated one from the Open Quantum Materials Database"}, "ground_state": {"method": "r²SCAN+rVV10", "program": "dft", "energy_above_hull_meV_per_atom": 471, "band_gap_eV": 0.0, "magnetic_order": "antiferromagnetic"}, "notes_on_the_results": {"notes": ["The remaining notes are on the crystal's structure and ground state.", "The crystal's relaxation moved far from the starting structure.", "Another structure of this formula, one from OQMD in space group P4/nmm too but with its atoms arranged differently, lies 130 meV per atom below the crystal."]}, "run_times": {"this_property": ["HSE06 single point with band energies, 2 runs (8 atoms, 128 k-points, bands at 5 k-points, spin-polarised): 2.7 to 2.9 min each on 16 vCPUs (AMD EPYC).", "PBEsol+U single point, 2 runs (8 atoms, 16 k-points, spin-polarised): 6 to 7 s each on 4 vCPUs (AMD EPYC).", "PBEsol+U search for the lowest filling of the orbitals (8 atoms, 16 k-points, spin-polarised, light settings): 17 s on 4 vCPUs (AMD EPYC).", "Together these used 91 vCPU-minutes."]}}